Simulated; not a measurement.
{"formula": "YOF", "space_group": "R-3m", "property": "phonon-limited carrier mobility", "of": {"carriers": "holes"}, "method": {"name": "Iterated Boltzmann equation with all phonons and electron–phonon matrix elements in PBEsol at the structure given, dipoles and quadrupoles included, on bands that our own script fitted to HSE06's, without spin–orbit coupling", "program": "ABINIT 10.8.3, and our DFT code for HSE06's bands"}, "notes": ["Values without an axis are means over directions.", "The acoustic phonons' share is that of the resistivity's mean over directions, on the coarser mesh of wavevectors.", "The remaining notes are on the crystal's structure and ground state.", "The gap in r²SCAN is typically 20 to 30% too narrow, by our tests."], "caution": "Some of these results are doubtful; see the notes after them.", "values": {"drift_mobility_300K_cm2_per_V_s": 4.3, "drift_mobility_by_axis_300K_cm2_per_V_s": {"a": 6.5, "c": 0.04}, "weighted_mobility_300K_cm2_per_V_s": 110, "diffusion_coefficient_300K_cm2_per_s": 0.11, "momentum_relaxation_time_300K_fs": 6.8, "acoustic_branches_share_of_resistance_to_nearest_5_percent": 5, "conductivity_mass_300K_in_electron_masses": 2.8, "density_of_states_mass_of_all_valleys_300K_in_electron_masses": 8.8, "effective_density_of_states_300K_1e19_per_cm3": 66, "modelled_seebeck_coefficient_at_1e18_per_cm3_300K_microvolt_per_K": 690, "modelled_highest_power_factor_300K_microwatt_per_cm_K2": 7.5, "electronic_permittivity": 3.1, "static_permittivity": 13.3, "highest_phonon_energy_meV": 75}, "structure": {"cell": {"a": 3.797, "c": 18.904}, "sites": [["Y", "6c", 0, 0, 0.2415], ["O", "6c", 0, 0, 0.1213], ["F", "6c", 0, 0, 0.3695]], "relaxed_in": "r²SCAN", "starting_structure": "a measured one from the Crystallography Open Database"}, "ground_state": {"method": "r²SCAN", "program": "our DFT code", "energy_above_hull_meV_per_atom": 0, "magnetic_order": "none"}, "notes_on_the_results": {"notes": ["At their thermal speed the carriers would travel less than 0.5 nm between collisions, so transport in bands, which the calculation assumes, doesn't hold.", "The holes lie in valleys near k = (0.34, 0.31, 0.03) in the cell's reciprocal vectors. The band's next maximum is 0.17 eV further from the gap, in one valley at Γ. The valleys' places and number are PBEsol's.", "Along the carriers' heaviest direction the conductivity mass is over 50 mₑ.", "The permittivities are PBEsol's, with its gap widened by 1.71 eV, as much as HSE06 widens it between PBEsol's edges. 1/ε∞ − 1/ε₀, together with the polar phonons' energy, sets how strongly those of long wavelength scatter. At shorter wavelengths the scattering keeps more of PBEsol's own screening.", "The Seebeck coefficient and the power factor are from a model with these carriers alone, in which the conductivity is a power of the energy, fitted to the Boltzmann equation's solution. The power factor is the highest within the doping that the model covers, at about 4 × 10²⁰ per cm³. The model leaves out scattering by dopants, screening by their carriers, and phonon drag. In our tests on 19 samples of seven crystals, within the doping that it covers, it gave 0.3 to 1.4 times the measured Seebeck coefficients, and typically 0.8 times. It gave 1.2 to 6 times four measured power factors. Whether a crystal with so wide a gap can be doped that far isn't calculated.", "With PBEsol's own bands (conductivity mass 3 mₑ) and electronic permittivity (3.5), the mobility would be about the same. With a third as many wavevectors for the carriers, the mobility is 6% higher. That is for the mean. The coarser mesh gives 6.8 in the basal plane and 0.037 along c.", "The holes are so heavy that they may be trapped as polarons and hop. Their mobility would then be far lower than this.", "So large a static permittivity rests on soft harmonic phonons, in a functional that didn't relax the structure, and may be far off. Seven such crystals got 0.5 to 4.7 times their measured values, and typically 1.2 times."], "on_the_method": {"known_error": "It leaves out defects, dopants, polarons and two-phonon scattering, and our tests, in which ten mobilities came out 0.7 to 3.2 times those measured, had no carriers as slow as these."}}, "run_times": {"this_property": ["ABINIT, PBEsol search for band valleys with its ground state (6 atoms): 7.0 min on 32 vCPUs (AMD EPYC).", "ABINIT, PBEsol DFPT electron–phonon coupling with its ground state and iterative Boltzmann mobilities (6 atoms, 4×4×4 q-mesh, k-meshes up to 22×22×22 near the band edge): 6.9 h on 60 vCPUs (AMD EPYC)."]}}